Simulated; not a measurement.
{"formula": "RbSrBeCl5", "space_group": "C2/c", "property": "spin–orbit splittings at the band edges", "method": {"name": "r²SCAN with spin–orbit coupling", "program": "dft", "known_error": "In our tests on 11 semiconductors with no atom heavier than tellurium, r²SCAN's split-off energies were typically 5% under the measured ones (in Carrier and Wei, arXiv:cond-mat/0403409), while its gaps are usually too narrow, and its spin splittings have had only one test against measurement (Sakano et al., arXiv:1205.3005)."}, "notes": ["The bands, and so the gap, were made self-consistent with spin–orbit coupling, with no atom moved.", "The crystal has an inversion, which with time reversal keeps every level twofold, so no band's spins are split.", "Coordinates of k are in the reciprocal axes of the conventional cell.", "The remaining notes are on the crystal's structure and ground state.", "The gap of a halide in r²SCAN+rVV10 is typically 25 to 35% too narrow, by our tests."], "structure": {"cell": {"a": 8.886, "b": 12.011, "c": 9.711, "beta": 113.99}, "sites": [["Rb", "4e", 0, 0.3608, 0.25], ["Sr", "4a", 0, 0, 0], ["Be", "4e", 0, 0.6897, 0.25], ["Cl", "4e", 0, 0.1051, 0.25], ["Cl", "8f", 0.1172, 0.2143, 0.6509], ["Cl", "8f", 0.1632, 0.4089, 0.9171]], "relaxed_in": "r²SCAN+rVV10", "starting_structure": "a calculated one from the Alexandria database"}, "values": {"r²SCAN_gap_without_the_coupling_eV": 6.08, "r²SCAN_gap_with_the_coupling_eV": 6.08, "valence_top_at": "zone-boundary point k = (0, 1, 0)", "conduction_bottom_at": "Γ", "valence_spin_splitting_meV": 0, "valence_spin_splitting_coefficient_α_eV_Å": 0, "conduction_spin_splitting_meV": 0, "conduction_spin_splitting_coefficient_α_eV_Å": 0}, "ground_state": {"method": "r²SCAN+rVV10", "program": "dft", "energy_above_hull_meV_per_atom": 85, "magnetic_order": "none"}, "notes_on_the_results": {"notes": ["Without the coupling, neither edge is a threefold level that lies clear of the other bands, so no split-off energy is given."]}, "run_times": {"this_property": ["r²SCAN single point (16 atoms, 3×3×3 k-mesh): 18 s on 4 vCPUs (Intel Xeon).", "r²SCAN single point (16 atoms, 100 k-points): 16 s on 16 vCPUs (Intel Xeon).", "r²SCAN single point with band energies (16 atoms, 3×3×3 k-mesh, bands at 56 k-points): 12 s on 16 vCPUs (Intel Xeon).", "r²SCAN single point with band energies (16 atoms, 3×3×3 k-mesh, bands at 10 k-points): 17 s on 4 vCPUs (Intel Xeon).", "r²SCAN+SOC single point with band energies (16 atoms, 3×3×3 k-mesh, with a search for the band edges over many further k-points): 27 s on 16 vCPUs (Intel Xeon).", "Together these used 17 vCPU-minutes."]}}